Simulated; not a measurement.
{"formula": "ReTe2Cl12", "space_group": "P-1", "property": "magnetic ordering temperature, exchange couplings and magnons", "method": {"name": "r²SCAN+rVV10 fit to collinear orders' energies, with a classical Monte Carlo", "program": "The DFT code and UppASD 6.0.2", "known_error": "On insulators in our tests, it came within a quarter of the measured ordering temperature for 8 of 17, and was mostly too high."}, "notes": ["These values belong to the calculated collinear order, which may well not be the real one, and another order would have others.", "The couplings are from the energies of collinear orders, with the relaxed crystal held. 14 runs were made, in cells of up to 30 atoms. The k-meshes have 12 to 16 points.", "The model leaves out anisotropy, which can hold a collinear order against a small gain.", "The Curie–Weiss temperature is much rougher than an ordering temperature, and can have the wrong sign where couplings compete.", "A coupling's neighbours are the number of such pairs that an atom of its first site has, on average.", "With the same couplings, quantum spins S would have mean-field and Curie–Weiss temperatures (S + 1)/S times as large as these classical ones.", "The values leave out spin–orbit coupling.", "The remaining notes are on the crystal's structure and ground state.", "Without a U, the gap in r²SCAN+rVV10 of a compound with moments on an open d shell can be several times too narrow.", "With spin–orbit coupling a gap in r²SCAN+rVV10 is usually too narrow, so it needn't be nearer the real one than the gap without.", "The magnetic orders were compared without spin–orbit coupling, which is strong on Re, and can change which is lowest.", "r²SCAN+rVV10 can choose the wrong magnetic order, or give one to a crystal that really has none."], "caution": "Some of these results are doubtful; see the notes after them.", "structure": {"cell": {"a": 6.472, "b": 6.933, "c": 10.589, "alpha": 71.52, "beta": 88.54, "gamma": 64.7}, "sites": [["Re", "1a", 0, 0, 0], ["Te", "2i", 0.2578, 0.5034, 0.75], ["Cl", "2i", -0.0026, 0.2408, 0.7845], ["Cl", "2i", 0.0283, 0.2646, 0.4342], ["Cl", "2i", 0.0789, 0.2218, 0.1018], ["Cl", "2i", 0.3989, 0.7818, 0.0104], ["Cl", "2i", 0.4383, 0.7429, 0.6941], ["Cl", "2i", 0.4897, 0.2633, 0.6387]], "relaxed_in": "r²SCAN+rVV10", "starting_structure": "a calculated one from the Materials Project"}, "values": {"neel_temperature_K": null, "mean_field_temperature_K": null, "curie_weiss_temperature_K": -51, "model_keeps_the_order": false, "magnon_bandwidth_meV": null, "mean_spins_with_what_they_induce_μB": {"Re": 3.0}, "chief_couplings": [{"pair": "Re–Re", "distance_Å": 6.47, "neighbours": 2, "spins": "parallel", "J_meV": -1.93}, {"pair": "Re–Re", "distance_Å": 6.93, "neighbours": 2, "spins": "opposed", "J_meV": -1.94}, {"pair": "Re–Re", "distance_Å": 7.18, "neighbours": 2, "spins": "opposed", "J_meV": -2.71}, {"pair": "Re–Re", "distance_Å": 10.59, "neighbours": 2, "spins": "parallel", "J_meV": -0.07}]}, "ground_state": {"method": "r²SCAN+rVV10", "program": "dft", "energy_above_hull_meV_per_atom": 0, "magnetic_order": "antiferromagnetic"}, "notes_on_the_results": {"notes": ["They are fitted to E = −Σ J e·e over pairs of unit vectors, so a positive J favours parallel spins. There are 4 couplings, out to 10.6 Å, which take in those of longer bonds. The fit misses the energies by 0.06 meV per spin, where those energies span 9.4 meV per spin.", "All of one atom's couplings add up to: Re +5.30 meV. In such a sum each counts as positive where it favours this order. In the model, parallel spins lie 9.3 meV per spin above this order, with the structure held.", "Cooled in UppASD, the model ends in a spiral or canted state, 0.81 meV per spin below this order. That gain is 23.5% of the cooled state's energy. In that state the Re–Re pairs at 6.47 Å that are parallel in this order have a mean cosine of −0.35, and the Re–Re pairs at 6.93 Å that are opposed in this order have a mean cosine of −0.35.", "In a classical Monte Carlo (UppASD) the cooled state orders at 9.7 K, against 26 K in mean field. Since that state isn't the collinear order that was calculated, neither of its temperatures is given as a value. In one direction its order has next to no stiffness, since its layers or chains are hardly coupled or since couplings cancel, and a lone layer or chain of such spins never quite orders. So the Monte Carlo's figure is only an estimate: the temperature at which the order spreads across the finite sample that was simulated, or across one of its layers. Whether and where the real crystal orders would depend on its anisotropy and on quantum fluctuations, which are left out.", "The remaining notes are on the crystal's structure and ground state.", "The ground state's band edges weren't searched for again with spin–orbit coupling, so its gap with that may be too wide."]}, "run_times": {"this_property": ["r²SCAN+rVV10 single point, 14 runs (30 atoms, spin-polarised): from 7 s (12 k-points) to 62 s (16 k-points) on 16 vCPUs, summing to 4.9 min.", "UppASD, classical Heisenberg Monte Carlo temperature scan with the model's ground state (2 spins and 8 couplings per cell, supercells of some thousands of spins): 18 s on 16 vCPUs (Intel Xeon).", "Together these used 83 vCPU-minutes."]}}